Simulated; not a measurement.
{"formula": "MgF2", "space_group": "P4_2/mnm", "property": "large polarons", "method": {"name": "r²SCAN, by Fröhlich's model and Feynman's solution of it, from the band masses, the Born charges and the vibrations at Γ", "program": "dft", "known_error": "In our tests on six simple semiconductors and halides, the electrons' coupling lay within 20% of the value that follows from measurements in five (listed by Devreese, arXiv:cond-mat/0004497) and was half of it in CuCl (whose measured phonon we took from memory), and holes, edges of d or f bands and compounds of Pb, Bi or Po weren't tested."}, "notes": ["Masses are in electron masses, at the polar phonons' energy from each band edge, and α is the Fröhlich coupling. The model leaves out short-range forces, which can trap a carrier whatever its α.", "The remaining notes are on the crystal's structure and ground state.", "The gap of a halide in r²SCAN is typically 25 to 35% too narrow, by our tests."], "caution": "Some of these results are doubtful; see the notes after them.", "values": {"electron_frohlich_coupling": 3.28, "electron_polaron_binding_meV": 238, "electron_polaron_mass_m_e": 1.1, "hole_frohlich_coupling": 7.92, "hole_polaron_binding_meV": null, "hole_polaron_mass_m_e": null, "mean_longitudinal_polar_phonon_meV": 69}, "structure": {"cell": {"a": 4.622, "c": 3.047}, "sites": [["Mg", "2a", 0, 0, 0], ["F", "4f", 0.3029, 0.3029, 0]], "relaxed_in": "r²SCAN", "starting_structure": "a measured one from the Crystallography Open Database"}, "ground_state": {"method": "r²SCAN", "program": "dft", "energy_above_hull_meV_per_atom": 0, "magnetic_order": "none"}, "notes_on_the_results": {"notes": ["ε∞ is 1.95 and ε₀ is 5.11, and 1/ε∞ − 1/ε₀, as a mean over directions, is 0.316. The longitudinal polar modes that screen most lie between 37 and 77 meV.", "Electrons, at Γ: the conductivity mass is 0.54, and α uses ⟨√m⟩² = 0.54. Summed over the polar modes, α is 3.28, and with a mean phonon of 69 meV the length √(ħ/2mω) is 10.1 Å. The polaron is bound by 238 meV, and its mass is 1.1.", "Holes, at Γ: the conductivity mass is 3.1, and α uses ⟨√m⟩² = 3.1. Summed over the polar modes, α is 7.92, and with a mean phonon of 69 meV the length √(ħ/2mω) is 4.2 Å. The polaron is bound by 663 meV, and its mass is 96. The polaron's binding and mass count as no value, since so strongly coupled a carrier may well trap itself and hop, which a large polaron's model doesn't describe."]}, "run_times": {"this_property": ["r²SCAN DFPT Γ-point phonons, permittivity and Born charges with their ground state (6 atoms, 128 k-points): 32 s on 4 vCPUs (Intel Xeon).", "r²SCAN single point with band energies (6 atoms, 128 k-points, bands at 49 k-points): 4 s on 4 vCPUs (AMD EPYC).", "Together these used 2.4 vCPU-minutes."]}}